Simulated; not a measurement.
{"formula": "SrMnTeO6", "space_group": "P312", "property": "effective masses", "method": {"name": "r²SCAN+U without spin–orbit coupling or phonons, as the bare bands' conductivity masses, averaged over each edge's carriers at 300 K", "program": "The DFT code and BoltzTraP2 26.3.1"}, "notes": ["A carrier's mass is the harmonic mean over directions.", "The distance to the next band is the least at one k-point, among the states within 0.1 eV of the edge.", "The masses are averaged over magnetic domains.", "The moments are held in their order, which a real crystal may have lost at 300 K. Another order, even of nearly the same energy, can halve or double a heavy mass.", "The magnetic cell is 4 times as large as the crystal's primitive cell. That folds the bands, so the next band can be the same one, brought from another wavevector.", "These masses can depend strongly on the U, and with the same U two codes differed by a quarter in one of our tests. Real carriers in such a crystal may hop as small polarons, which are left out.", "The remaining notes are on the crystal's structure and ground state.", "In our tests on oxides, the gap in r²SCAN with a U missed measured ones by 0.5 eV on average, and was about as often too wide as too narrow.", "r²SCAN+U can choose the wrong magnetic order, or give one to a crystal that really has none."], "caution": "Some of these results are doubtful; see the notes after them.", "structure": {"cell": {"a": 5.084, "c": 5.42}, "sites": [["Sr", "1a", 0, 0, 0], ["Mn", "1d", "1/3", "2/3", 0.5], ["Te", "1f", "2/3", "1/3", 0.5], ["O", "6l", 0.0029, 0.3803, 0.6977]], "relaxed_in": "r²SCAN+U (U = 1.7 eV on Mn)", "starting_structure": "a calculated one from the Alexandria database"}, "values": {"electron_mass_mₑ": 8.0, "electron_masses_by_direction_mₑ": {"in the ab plane": 7.7, "along c": 9.0}, "electron_density_of_states_mass_mₑ": 6.8, "effective_density_of_conduction_states_at_300_K_per_cm3": 4.4e+20, "distance_to_the_next_conduction_band_of_its_spin_eV": 0.03, "hole_mass_mₑ": 19, "hole_masses_by_direction_mₑ": {"in the ab plane": 18, "along c": 22}, "hole_density_of_states_mass_mₑ": 10, "effective_density_of_valence_states_at_300_K_per_cm3": 8.4e+20, "distance_to_the_next_valence_band_of_its_spin_eV": 0.01}, "ground_state": {"method": "r²SCAN+U", "program": "dft", "energy_above_hull_meV_per_atom": 0, "magnetic_order": "antiferromagnetic"}, "notes_on_the_results": {"on_the_method": {"known_error": "We have no test on magnets or on bands as narrow as its electrons' and holes', whose masses depend strongly on the functional and the U, and whose real carriers often hop as small polarons."}}, "run_times": {"this_property": ["r²SCAN+U single point with band energies, 6 runs (36 atoms, 128 k-points, spin-polarised): from 99 s (bands at 42 k-points) to 4.2 min (bands at 160 k-points) on 16 vCPUs (AMD EPYC), summing to 18 min.", "BoltzTraP2, band interpolation and Boltzmann transport (36 atoms, 30 bands, 126 irreducible k-points): 10 s on 4 vCPUs (AMD EPYC).", "Together these used 4.8 vCPU-hours."]}}